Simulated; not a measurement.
{"formula": "Sr4MnPdO8", "space_group": "Cmmm", "property": "magnetic ground state among collinear orders", "method": {"name": "r²SCAN+U (U = 1.7 eV on Mn)", "program": "dft", "known_error": "On oxides and halides with a U in our tests, it told rightly whether a magnet has a net moment or is an antiferromagnet in 158 of 184, missed measured ordered moments by 0.3 μB on average, and gave an order to 10 of 11 that really have none. Its competing phases and elements may have used one too. Put on one zero, their energies agreed within 0.13 meV per atom in nine of ten, but about one magnetic run in fifty ended in another state."}, "notes": ["The moments are spins alone, and a site's is that within a sphere whose radius is about 0.4 of its atom's shortest bond.", "Moments that are too large can reverse the polarisation's sign, as they do in iron."], "caution": "Some of these results are doubtful; see the notes after them.", "structure": {"cell": {"a": 5.466, "b": 12.489, "c": 5.468}, "sites": [["Sr", "4i", 0, 0.3557, 0], ["Sr", "4j", 0, 0.1428, 0.5], ["Mn", "2a", 0, 0, 0], ["Pd", "2c", 0.5, 0, 0.5], ["O", "4i", 0, 0.1554, 0], ["O", "4j", 0, 0.3379, 0.5], ["O", "8o", 0.2445, 0, 0.2439]], "relaxed_in": "r²SCAN+U (U = 1.7 eV on Mn)", "starting_structure": "a calculated one, made by putting other elements into a structure from the Materials Project or the Crystallography Open Database and relaxing it with the learned potential PET-OMat"}, "values": {"magnetic_order": "ferromagnetic", "kind_of_order_is_decided_in_this_method": false, "net_moment_μB_per_formula_unit": 3.14, "magnetisation_T": 0.2, "site_moments_μB": {"Mn": 2.6, "Pd": 0.07}, "spin_polarisation_at_fermi_level_percent": -51, "list_of_orders": [{"order": "parallel spins", "energy_meV_per_magnetic_atom": 0}, {"order": "spins opposed in none of the Mn–Mn pairs at 5.47 Å and all at 6.82 Å", "energy_meV_per_magnetic_atom": 0.7}, {"order": "spins opposed in all of the Mn–Mn pairs at 5.47 Å and half at 6.82 Å", "energy_meV_per_magnetic_atom": 6.2}, {"order": "spins opposed in half of the Mn–Mn pairs at 5.47 Å and half at 6.82 Å", "energy_meV_per_magnetic_atom": 7.6}]}, "ground_state": {"method": "r²SCAN+U", "program": "dft", "energy_above_hull_meV_per_atom": 22}, "notes_on_the_results": {"notes": ["By their coarse meshes of k-points, the list's energies can be several meV off.", "The polarisation is averaged over about 0.1 eV, and is negative since it favours the minority spin.", "The magnetic order is undecided, since the lowest states are too close to rank with confidence. One of them has opposed spins and no net moment, and the values are for another.", "This is the lowest state found from 15 collinear starts. The list's distances and energies, per Mn, are from rougher runs with fewer k-points, on the structure relaxed from parallel spins. With the full k-points, and relaxed only where that promised a gain, the best other state lies 1.3 meV per Mn higher. The list leaves out further states, from +8.3 up.", "The electrons with a U may settle in several states, and this is the lowest that a search found in this cell.", "The minority spin has a gap of 0.60 eV, with the Fermi level within 0.05 eV of its lower edge.", "The crystal comes out as a metal with its U, which suits insulators: a U favours moments, and an order of charges or orbitals that would open a gap can be missed."]}}